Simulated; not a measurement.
{"formula": "K3Ac3ZrS8", "space_group": "R-3m", "property": "effective masses", "method": {"name": "r²SCAN+rVV10 without spin–orbit coupling or phonons, as the bare bands' conductivity masses, averaged over each edge's carriers at 300 K", "program": "The DFT code and BoltzTraP2 26.3.1", "known_error": "In our tests against HSE06 with spin–orbit coupling, r²SCAN's mean masses were 8% off for the electrons of 12 semiconductors and 13% off for the holes of nine, which were mostly too light."}, "notes": ["A carrier's mass is the harmonic mean over directions.", "The distance to the next band is the least at one k-point, among the states within 0.1 eV of the edge.", "Spin–orbit coupling on its heavy atoms can change the masses markedly.", "Spin–orbit coupling splits a degenerate valence top, and can make the holes' density-of-states mass lighter.", "The remaining notes are on the crystal's structure and ground state.", "The gap in r²SCAN+rVV10 is typically 20 to 30% too narrow, by our tests."], "values": {"electron_mass_mₑ": 0.8, "electron_masses_by_direction_mₑ": {"in the ab plane": 0.6, "along c": 2.4}, "electron_density_of_states_mass_mₑ": 0.89, "effective_density_of_conduction_states_at_300_K_per_cm3": 2.1e+19, "conduction_bottom_at": "Γ", "distance_to_the_next_conduction_band_eV": 0.29, "hole_mass_mₑ": 2.9, "hole_masses_by_direction_mₑ": {"in the ab plane": 2.5, "along c": 4.8}, "hole_density_of_states_mass_mₑ": 5.9, "effective_density_of_valence_states_at_300_K_per_cm3": 3.6e+20, "valence_top_at": "Γ", "distance_to_the_next_valence_band_eV": 0.0}, "structure": {"cell": {"a": 8.538, "c": 22.041}, "sites": [["K", "9d", 0.5, 0, 0.5], ["Ac", "9e", 0.5, 0, 0], ["Zr", "3a", 0, 0, 0], ["S", "6c", 0, 0, 0.2595], ["S", "18h", 0.1476, 0.8524, 0.0661]], "relaxed_in": "r²SCAN+rVV10", "starting_structure": "a calculated one from the Alexandria database"}, "ground_state": {"method": "r²SCAN+rVV10", "program": "dft", "energy_above_hull_meV_per_atom": 53, "magnetic_order": "none"}, "notes_on_the_results": {"notes": ["Two bands meet at the valence top, to within 5 meV."]}, "run_times": {"this_property": ["r²SCAN+rVV10 single point with band energies, 6 runs (15 atoms, 25 k-points): from 12 s (bands at 19 k-points) to 1.7 min (bands at 320 k-points) on 16 vCPUs (Intel Xeon), summing to 4.8 min.", "BoltzTraP2, band interpolation and Boltzmann transport (15 atoms, 9 bands, 431 irreducible k-points): 9 s on 4 vCPUs (AMD EPYC).", "Together these used 77 vCPU-minutes."]}}